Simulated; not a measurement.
{"series": "Decomposition of MOBr4 in the gas", "what_changes": "the metal M", "about": "These values are gathered from the members' own records, and the series may have further members that aren't given here. A pair of members is compared in the methods that have both. The methods disagree on it if two put it in opposite orders, each by more than any stated margin, and it's otherwise too close to tell if one is within that margin. Signs are counted likewise. A percentage is null where the mean size is within the margin. Agreement between methods doesn't show that they're right.", "quantities": [{"quantity": "log10 of the forward rate per second of the first step of decomposition, or of a ceiling on it, at 300 °C", "methods_and_checks": ["Single points in Gaussian bases in the DFT code, on PBE0-D3(BJ) structures, for the single steps that a search with the learned potential OrbMol-v2 found likeliest. Saddles have transition-state theory's rates, and bonds that break without one a ceiling, from rejoining at every collision. The rates are for 10 Pa of the vapour in 100 Pa of N2, and are forward ones alone, so less is lost where the products rejoin. Surfaces, chains and routes of several steps aren't counted, and can be far faster. Against 5 measured rates of silanes' and aluminium alkyls' eliminations at high pressure, the rates were off by a mean factor of 18.1 in ωB97M-V, 19.8 in PBE0-D3(BJ) and 86.0 in r²SCAN-D4. As free-energy barriers, in ωB97M-V, 8 differences between them of over 0.2 eV (0.68 on average) were 29% off, and 100% had the right sign. So ωB97M-V missed our pass mark (tenfold, with differences under 50% off and 85% right in sign). No transition metal's rate was checked, nor the slowing at low pressure."], "members": [{"member": "MoOBr4", "note": "In ωB97M-V at 300 °C the fastest is MoOBr4 → MoOBr3 + Br, which has only a ceiling. It's for single molecules, with no oligomer counted. Its own record has doubts.", "ωB97M-V": 4.3, "PBE0-D3(BJ)": 2.3, "r²SCAN-D4": 0.7, "ωB97M(2)": 2.1, "CCSD(T)": 2.7}, {"member": "WOBr4", "note": "In ωB97M-V at 300 °C the fastest is WOBr4 → WOBr3 + Br, which has only a ceiling. It's for single molecules, with no oligomer counted. Its own record has doubts.", "ωB97M-V": -0.5, "PBE0-D3(BJ)": -2.6, "r²SCAN-D4": -3.9, "ωB97M(2)": -2.6, "CCSD(T)": -2.1}], "agreement": {"margin": 0.5, "all methods": {"on_each_member's_sign": {"agree": 1, "disagree": 0, "too_close_to_tell": 1}, "on_each_pair's_order": {"agree": 1, "disagree": 0}}, "PBE0-D3(BJ) against ωB97M-V": {"on_each_member's_sign": {"agree": 1, "disagree": 0, "too_close_to_tell": 1}, "on_each_pair's_order": {"agree": 1, "disagree": 0}, "mean_difference": -2.05, "mean_absolute_difference_as_percent_of_the_mean_size": 85.4, "mean_absolute_difference_in_changes_between_members_as_percent_of_their_mean_size": 2.1}, "r²SCAN-D4 against ωB97M-V": {"on_each_member's_sign": {"agree": 1, "disagree": 0, "too_close_to_tell": 1}, "on_each_pair's_order": {"agree": 1, "disagree": 0}, "mean_difference": -3.5, "mean_absolute_difference_as_percent_of_the_mean_size": 145.8, "mean_absolute_difference_in_changes_between_members_as_percent_of_their_mean_size": 4.2}, "ωB97M(2) against ωB97M-V": {"on_each_member's_sign": {"agree": 1, "disagree": 0, "too_close_to_tell": 1}, "on_each_pair's_order": {"agree": 1, "disagree": 0}, "mean_difference": -2.15, "mean_absolute_difference_as_percent_of_the_mean_size": 89.6, "mean_absolute_difference_in_changes_between_members_as_percent_of_their_mean_size": 2.1}, "CCSD(T) against ωB97M-V": {"on_each_member's_sign": {"agree": 1, "disagree": 0, "too_close_to_tell": 1}, "on_each_pair's_order": {"agree": 1, "disagree": 0}, "mean_difference": -1.6, "mean_absolute_difference_as_percent_of_the_mean_size": 66.7, "mean_absolute_difference_in_changes_between_members_as_percent_of_their_mean_size": 0.0}}}]}